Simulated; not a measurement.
{"formula": "Ba3SrTi4O12", "space_group": "I4mm", "property": "relaxed structure and formation energy", "method": {"name": "r²SCAN", "program": "dft", "known_error": "On oxides and halides in our tests, it missed measured formation enthalpies by 0.07 eV per atom and volumes by 1% on average. Its competing phases and elements may have used one too. Put on one zero, their energies agreed within 0.13 meV per atom in nine of ten, but about one magnetic run in fifty ended in another state."}, "notes": ["A learned potential took the relaxation's first steps, and DFT finished it. No distortion of lower symmetry was looked for, except any that an order of spins or orbitals brings, so the crystal may be unstable against one.", "The hull is built from a list of measured and predicted phases of these elements, in the same method. Most of those were relaxed by a learned potential and then loosely by DFT, which in a few left the potential's cell as it was.", "In our tests the cohesive energies of 22 transition metals missed by 0.4 eV per atom on average, and a compound carries its elements' errors in proportion.", "A label such as Ba1 counts that element's sites, in the structure's order.", "The formation energy is relative to bcc Ba, fcc Sr (ferromagnetic in r²SCAN, unlike the real metal; the moments lower that metal by about 8 meV per Sr atom), ω-Ti (lower in r²SCAN than its usual form) and O₂ molecules.", "Our list of phases has no other structure of this formula, so none was compared.", "The gap in r²SCAN is typically 20 to 30% too narrow, by our tests."], "caution": "Some of these results are doubtful; see the notes after them.", "values": {"formation_energy_eV_per_atom": -3.414, "energy_above_hull_meV_per_atom": 6, "cohesive_energy_eV_per_atom": 6.45, "band_gap_eV": 2.24, "density_g_per_cm3": 5.77, "volume_Å3_per_atom": 12.71, "magnetic_order": "none", "dimensions_of_bonding": 3, "is_polar": true, "nearest_neighbours_Å": {"Ti–O": 1.83, "Sr–O": 2.71, "Ba–O": 2.78}, "neighbours": {"Ba1 and Ba2": "12 O at 2.78 to 2.91 Å [BaO₁₂ cuboctahedron]", "Sr": "12 O (4 at 2.71, 4 at 2.77 and 4 at 2.94 Å) [SrO₁₂ cuboctahedron]", "Ti": "6 O at 1.83 to 2.23 Å [TiO₆ octahedron, uneven bonds, angles 85 to 95°]", "O1": "2 Ti at 1.83 and 2.23 Å (178° apart), 1 Sr at 2.77 Å and 3 Ba (2 at 2.80 and 1 at 2.84 Å)", "O2 and O3": "2 Ti at 1.98 to 1.99 Å (171° apart), 1 Sr at 2.71 to 2.94 Å and 3 Ba at 2.78 to 2.91 Å"}, "shortest_distances_of_other_pairs_Å": {"Ba–Ti": 3.42, "Sr–Ti": 3.45, "Ti–Ti": 3.94, "Ba–Ba": 3.96, "Ba–Sr": 3.96}, "lowest_mixture_of_other_formulas": [{"formula": "BaTiO3", "space_group": "R3m", "share_of_atoms": 0.75, "formation_energy_eV_per_atom": -3.408, "structure_is_from": "the Materials Project"}, {"formula": "SrTiO3", "space_group": "I4/mcm", "share_of_atoms": 0.25, "formation_energy_eV_per_atom": -3.454, "structure_is_from": "the Materials Project"}], "energy_above_that_mixture_meV_per_atom": 6}, "structure": {"cell": {"a": 7.912, "c": 8.123}, "sites": [["Ba", "2a", 0, 0, 0], ["Ba", "4b", 0, 0.5, 0.0006], ["Sr", "2a", 0, 0, 0.5089], ["Ti", "8c", 0.2492, 0.2492, 0.2591], ["O", "8c", 0.2466, 0.2466, 0.4848], ["O", "8d", 0.2476, 0, 0.7399], ["O", "8d", 0.2492, 0, 0.2408]], "relaxed_in": "r²SCAN", "before_relaxation": {"source": "an ordered model of a disordered alloy, made by putting other elements into a structure from the Materials Project or the Crystallography Open Database and relaxing it with the learned potential PET-OMat", "space_group": "I4mm", "cell": {"a": 7.958, "c": 8.369}, "sites": [["Ba", "2a", 0, 0, 0], ["Ba", "4b", 0, 0.5, 0.0011], ["Sr", "2a", 0, 0, 0.5162], ["Ti", "8c", 0.2486, 0.2486, 0.2603], ["O", "8c", 0.245, 0.245, 0.4781], ["O", "8d", 0.2473, 0, 0.737], ["O", "8d", 0.2499, 0, 0.235]]}}, "notes_on_the_results": {"notes": ["Through its 12 O, each Ba shares faces with 4 Ba, 2 Sr and 8 Ti, and corners with 8 Ba and 4 Sr. Through its 12 O, Sr shares faces with 6 Ba and 8 Ti, and corners with 12 Ba. Through its 6 O, Ti shares faces with 6 Ba and 2 Sr, and corners with 6 Ti (Ti–O–Ti 171 to 178°).", "No moments survive from a start with parallel spins.", "Whether the band gap is direct is left open, since the calculated cell is nearly 4 copies of a smaller one, whose bands it folds together."]}, "run_times": {"relaxation_and_ground_state": ["The learned potential PET-MAD, first guess at the structure, which DFT may not use (20 atoms): 16 s on 4 vCPUs (AMD EPYC).", "r²SCAN single point, 2 runs (20 atoms): 9 s (32 k-points, spin-polarised) and 30 s (192 k-points) on 4 vCPUs (AMD EPYC).", "r²SCAN relaxation (20 atoms, 32 k-points, 7 steps): 19 s on 4 vCPUs (AMD EPYC).", "r²SCAN single point with band energies, 2 runs (20 atoms, 32 k-points): 12 s (bands at 6 k-points) and 19 s (bands at 34 k-points) on 4 vCPUs (AMD EPYC).", "Together these used 7.0 vCPU-minutes."]}}